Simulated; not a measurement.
{"formula": "Cs3BaMg2H9", "space_group": "P-3m1", "property": "spin–orbit splittings at the band edges", "method": {"name": "r²SCAN with spin–orbit coupling", "program": "dft", "known_error": "In our tests on 11 semiconductors with no atom heavier than tellurium, r²SCAN's split-off energies were typically 5% under the measured ones (in Carrier and Wei, arXiv:cond-mat/0403409), while its gaps are usually too narrow, and its spin splittings have had only one test against measurement (Sakano et al., arXiv:1205.3005)."}, "notes": ["The bands, and so the gap, were made self-consistent with spin–orbit coupling, with no atom moved.", "The crystal has an inversion, which with time reversal keeps every level twofold, so no band's spins are split.", "The remaining notes are on the crystal's structure and ground state.", "The gap in r²SCAN is typically 20 to 30% too narrow, by our tests."], "values": {"r²SCAN_gap_without_the_coupling_eV": 3.01, "r²SCAN_gap_with_the_coupling_eV": 3.02, "valence_top_at": "M", "conduction_bottom_at": "M", "valence_spin_splitting_meV": 0, "valence_spin_splitting_coefficient_α_eV_Å": 0, "conduction_spin_splitting_meV": 0, "conduction_spin_splitting_coefficient_α_eV_Å": 0}, "structure": {"cell": {"a": 6.323, "c": 7.86}, "sites": [["Cs", "1a", 0, 0, 0], ["Cs", "2d", "1/3", "2/3", 0.3165], ["Ba", "1b", 0, 0, 0.5], ["Mg", "2d", "1/3", "2/3", 0.8424], ["H", "3e", 0.5, 0, 0], ["H", "6i", 0.1865, 0.8135, 0.6994]], "relaxed_in": "r²SCAN", "starting_structure": "a calculated one from the Alexandria database"}, "ground_state": {"method": "r²SCAN", "program": "dft", "energy_above_hull_meV_per_atom": 64, "magnetic_order": "none"}, "notes_on_the_results": {"notes": ["Without the coupling, neither edge is a threefold level that lies clear of the other bands, so no split-off energy is given."]}, "run_times": {"this_property": ["r²SCAN+SOC single point with band energies (15 atoms, 36 k-points, with a search for the band edges over many further k-points): 10 s on 16 vCPUs (Intel Xeon)."]}}